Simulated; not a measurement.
{"formula": "TlPm(SO4)2", "space_group": "C2/m", "property": "Bader charges", "method": {"name": "r²SCAN, with Bader's analysis of the density", "program": "our DFT code", "known_error": "In our tests on ten compounds of lanthanides with 4f in the core, our DFT code's charge on the lanthanide was 0.03 to 0.08 e higher than VASP's, and no other element's differed by more."}, "notes": ["A Bader charge is not an oxidation state: in a salt it's usually smaller, and in an alloy it also counts how the atoms share the space.", "Our own script averages the atoms' charges, and gives any maximum of the density on a bond between two like atoms of a non-metal or metalloid to those atoms.", "The values leave out spin–orbit coupling.", "The remaining notes are on the crystal's structure and ground state.", "Pm is calculated as trivalent, with its 4f electrons held in the core, so their moment and levels are left out. Its PAW file is pslibrary's, regenerated with an added f projector that was set by agreement with VASP.", "The gap in r²SCAN is usually too narrow, but the 4f levels that are left out, above all Pr's and Tb's, can really lie inside a wide gap, and make the real one narrower still.", "With spin–orbit coupling a gap in r²SCAN is usually too narrow, so it needn't be nearer the real one than the gap without.", "The ground state's values with spin–orbit coupling are our DFT code's without it, plus the changes that VASP finds in r²SCAN, since our DFT code can't add it with our PAW files that hold 4f electrons in the core."], "caution": "The crystal's structure or ground state is in some doubt; see the notes after the results.", "structure": {"cell": {"a": 8.91, "b": 5.58, "c": 8.491, "beta": 92.78}, "sites": [["Tl", "2a", 0, 0, 0], ["Pm", "2c", 0, 0, 0.5], ["S", "4i", 0.3681, 0, 0.7229], ["O", "4i", 0.2462, 0, 0.5967], ["O", "4i", 0.3113, 0, 0.8797], ["O", "8j", 0.0372, 0.2839, 0.3021]], "relaxed_in": "r²SCAN", "starting_structure": "a calculated one, made by putting other elements into a structure from the Materials Project or the Crystallography Open Database and relaxing it with the learned potential PET-OMat"}, "values": {"mean_charges_e": {"Tl": 0.9, "Pm": 2.39, "S": 4.1, "O": -1.44}, "mean_basin_volumes_Å3": {"Tl": 32.2, "Pm": 16.6, "S": 3.6, "O": 17.7}}, "ground_state": {"method": "r²SCAN", "program": "our DFT code", "energy_above_hull_meV_per_atom": 24, "magnetic_order_without_4f_moments": "none"}, "notes_on_the_results": {"notes": ["The basins leave out 6% of the cell, where the density is under 0.001 electrons per bohr³.", "The remaining notes are on the crystal's structure and ground state.", "The ground state's band edges weren't searched for again with spin–orbit coupling, so its gap with that may be too wide."]}, "run_times": {"this_property": ["Our DFT code, r²SCAN single point with Bader charges (12 atoms, 180 k-points): 29 s on 4 vCPUs (Intel Xeon)."]}}